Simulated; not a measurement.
{"formula": "SrCaMgCl6", "space_group": "P-31c", "property": "spin–orbit splittings at the band edges", "method": {"name": "r²SCAN with spin–orbit coupling", "program": "dft", "known_error": "In our tests on 11 semiconductors with no atom heavier than tellurium, r²SCAN's split-off energies were typically 5% under the measured ones (in Carrier and Wei, arXiv:cond-mat/0403409), while its gaps are usually too narrow, and its spin splittings have had only one test against measurement (Sakano et al., arXiv:1205.3005)."}, "notes": ["The bands, and so the gap, were made self-consistent with spin–orbit coupling, with no atom moved.", "The crystal has an inversion, which with time reversal keeps every level twofold, so no band's spins are split.", "The remaining notes are on the crystal's structure and ground state.", "The gap of a halide in r²SCAN+rVV10 is typically 25 to 35% too narrow, by our tests."], "structure": {"cell": {"a": 6.729, "c": 12.299}, "sites": [["Sr", "2b", 0, 0, 0], ["Ca", "2c", "1/3", "2/3", 0.25], ["Mg", "2d", "2/3", "1/3", 0.25], ["Cl", "12i", 0.0237, 0.3675, 0.6324]], "relaxed_in": "r²SCAN+rVV10", "starting_structure": "a calculated one from the Alexandria database"}, "values": {"r²SCAN_gap_without_the_coupling_eV": 6.25, "r²SCAN_gap_with_the_coupling_eV": 6.24, "valence_top_at": "Γ", "conduction_bottom_at": "Γ", "valence_spin_splitting_meV": 0, "valence_spin_splitting_coefficient_α_eV_Å": 0, "conduction_spin_splitting_meV": 0, "conduction_spin_splitting_coefficient_α_eV_Å": 0}, "ground_state": {"method": "r²SCAN+rVV10", "program": "dft", "energy_above_hull_meV_per_atom": 30, "magnetic_order": "none"}, "notes_on_the_results": {"notes": ["Without the coupling, neither edge is a threefold level that lies clear of the other bands, so no split-off energy is given."]}, "run_times": {"this_property": ["r²SCAN single point, 2 runs (18 atoms): 13 s (32 k-points) and 29 s (108 k-points) on 4 vCPUs (Intel Xeon).", "r²SCAN single point with band energies (18 atoms, 32 k-points, bands at 24 k-points): 8 s on 16 vCPUs (Intel Xeon).", "r²SCAN single point with band energies (18 atoms, 32 k-points, bands at 4 k-points): 18 s on 4 vCPUs (Intel Xeon).", "r²SCAN+SOC single point with band energies (18 atoms, 32 k-points, with a search for the band edges over many further k-points): 19 s on 16 vCPUs (Intel Xeon).", "Together these used 11 vCPU-minutes."]}}